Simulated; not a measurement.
{"formula": "Y3Mg3C", "space_group": "Fd-3m", "property": "electric field gradients and quadrupole couplings", "method": {"name": "r²SCAN", "program": "dft", "known_error": "In our tests on 74 crystals, 83 quadrupole couplings of various elements lay typically 10% from the measured ones, and within 25% four times in five, though small ones can be far off."}, "notes": ["The gradients are for atoms at rest. Vzz is the tensor's principal value of largest size. A coupling is the size of eQVzz/h, for the isotope's tabulated quadrupole moment Q (Stone, IAEA, INDC(NDS)-0833, 2021). A site's number counts its element's sites in the structure's order."], "caution": "Some of these results are doubtful; see the notes after them.", "values": {"sites": {"Y": {"Vzz_1e21_V_per_m2": -12.9, "asymmetry": 0.12}, "Mg1": {"Vzz_1e21_V_per_m2": 0.36, "asymmetry": 0.0, "Vzz_axis": "along ⟨111⟩", "isotope": "25Mg", "quadrupole_coupling_size_MHz": 1.75, "highest_NQR_line_MHz": 0.526}, "Mg2": {"Vzz_1e21_V_per_m2": -0.61, "asymmetry": 0.0, "Vzz_axis": "along ⟨111⟩", "isotope": "25Mg", "quadrupole_coupling_size_MHz": 2.93, "highest_NQR_line_MHz": 0.878}, "C": {"Vzz_1e21_V_per_m2": 0.45, "asymmetry": 0.0}}}, "structure": {"origin_choice": 2, "cell": {"a": 13.763}, "sites": [["Y", "48f", 0.4396, 0.125, 0.125], ["Mg", "16c", 0, 0, 0], ["Mg", "32e", 0.2043, 0.2043, 0.2043], ["C", "16d", 0.5, 0.5, 0.5]], "relaxed_in": "r²SCAN", "starting_structure": "a calculated one from the Alexandria database"}, "ground_state": {"method": "r²SCAN", "program": "dft", "energy_above_hull_meV_per_atom": 12, "magnetic_order": "none"}, "notes_on_the_results": {"notes": ["At Y and C, a coarser mesh of k-points may change the gradient by up to a quarter, or by 0.04 × 10²¹ V/m² where it is small."]}, "run_times": {"this_property": ["r²SCAN single point with electric field gradients, 2 runs (28 atoms): 5 s (5×5×5 k-mesh) and 12 s (6×6×6 k-mesh) on 16 vCPUs."]}}